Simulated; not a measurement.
{"formula": "CsI", "space_group": "Pm-3m", "property": "the electronic and static permittivities, Born charges and optical vibrations at Γ", "method": {"name": "the dielectric response, starting from the crystal as relaxed in r²SCAN", "program": "our DFT code", "run_in": "r²SCAN", "as_run": ["Our DFT code calculated the response to a field and the vibrations at Γ by perturbation theory in r²SCAN, for the relaxed crystal."], "by_quantity": ["birefringence: r²SCAN, of the electrons alone, at long wavelengths; in size", "refractive index: r²SCAN, of the electrons alone, at long wavelengths"], "in_general": "Perturbation theory gives the electronic permittivity and, except in most magnets, the Born charges. Where it can't take the ground state's functional, another stands in. Harmonic vibrations give the ions' part. Against measurements, r²SCAN's electronic permittivity was typically 5% off (HSE06's 2%), at worst 31% high or 66% low, and the top frequency 3%. Across 120 crystals, r²SCAN's static permittivity was typically 4% off below 20, and 21% above. Our DFT code gives the electrons' response and force constants. A repeat uses VASP. Our own scripts take slopes where runs give only forces or Berry phases, impose symmetry and sum rules, find the modes, and apply Gonze and Lee's formulas."}, "notes": ["Our DFT code calculated the response to a field and the vibrations at Γ by perturbation theory in r²SCAN, for the relaxed crystal."], "values": {"electronic_permittivity": 3.09, "static_permittivity": 7.1, "refractive_index": 1.759, "birefringence": 0, "lowest_optical_vibration_at_Γ_in_cm⁻¹": 57, "highest_vibration_at_Γ_without_the_longitudinal_shift_in_cm⁻¹": 57, "highest_vibration_at_Γ_with_the_longitudinal_shift_in_cm⁻¹": 86}, "structure": {"cell": {"a": 4.611}, "sites": [["Cs", "1a", 0, 0, 0], ["I", "1b", 0.5, 0.5, 0.5]], "relaxed_in": "r²SCAN", "starting_structure": "a measured one from the Crystallography Open Database"}, "notes_on_the_results": {"notes": ["Electronic permittivity ε∞, with the ions held: 3.09. Well below the gap and above the vibrations, the mean gives a refractive index of 1.759.", "Born charges in e, as means over directions: Cs +1.29, I −1.29.", "Static permittivity, with the ions free and the cell held: 7.05. The ions' part comes from the vibration at 57 cm⁻¹, whose kinetic energy is 51% I and 49% Cs.", "Optical vibrations at Γ, without the longitudinal shift, in cm⁻¹: 57* (×3). Those marked * are infrared-active. With the field that a long polar wave brings, the highest frequency in any direction is 86 cm⁻¹."]}, "run_times": {"this_calculation": ["Our DFT code, r²SCAN DFPT Γ-point phonons, permittivity and Born charges with their ground state (2 atoms, 5×5×5 k-mesh, 6×6×6 k-mesh for the field's response in a reduced basis): 22 s on 4 vCPUs (Intel Xeon)."]}}